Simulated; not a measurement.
{"formula": "LiMg4Os2H13", "space_group": "P6_3/mmc", "property": "spin–orbit splittings at the band edges", "method": {"name": "r²SCAN with spin–orbit coupling", "program": "dft", "known_error": "In our tests on 11 semiconductors with no atom heavier than tellurium, r²SCAN's split-off energies were typically 5% under the measured ones (in Carrier and Wei, arXiv:cond-mat/0403409), while its gaps are usually too narrow, and its spin splittings have had only one test against measurement (Sakano et al., arXiv:1205.3005)."}, "notes": ["The bands, and so the gap, were made self-consistent with spin–orbit coupling, with no atom moved.", "The crystal has an inversion, which with time reversal keeps every level twofold, so no band's spins are split.", "The remaining notes are on the crystal's structure and ground state.", "The gap in r²SCAN is typically 20 to 30% too narrow, by our tests.", "With spin–orbit coupling a gap in r²SCAN is usually too narrow, so it needn't be nearer the real one than the gap without."], "structure": {"cell": {"a": 4.696, "c": 18.359}, "sites": [["Li", "2c", "1/3", "2/3", 0.25], ["Mg", "4e", 0, 0, 0.1493], ["Mg", "4f", "1/3", "2/3", 0.5525], ["Os", "4f", "1/3", "2/3", 0.1046], ["H", "2b", 0, 0, 0.25], ["H", "12k", 0.1648, 0.3296, 0.0514], ["H", "12k", 0.4992, 0.9984, 0.1604]], "relaxed_in": "r²SCAN", "starting_structure": "a calculated one from the Materials Project"}, "values": {"r²SCAN_gap_without_the_coupling_eV": 3.74, "r²SCAN_gap_with_the_coupling_eV": 3.61, "valence_top_at": "M", "conduction_bottom_at": "M", "valence_spin_splitting_meV": 0, "valence_spin_splitting_coefficient_α_eV_Å": 0, "conduction_spin_splitting_meV": 0, "conduction_spin_splitting_coefficient_α_eV_Å": 0}, "ground_state": {"method": "r²SCAN", "program": "dft", "energy_above_hull_meV_per_atom": 0, "magnetic_order": "none"}, "notes_on_the_results": {"notes": ["Without the coupling, the valence edge at M has three levels within 97 meV. With it, the second pair of levels there lies 45 meV lower than the first, and the third 218 meV lower. The closest fit to one threefold level has a split-off energy of 184 meV. That doesn't count as a value, since without the coupling another level lies only 16 meV beyond them, and may be among those pairs.", "Without the coupling, the conduction edge isn't a threefold level that lies clear of the other bands, so it gets no split-off energy."]}, "run_times": {"this_property": ["r²SCAN+SOC single point with band energies (40 atoms, 50 k-points, with a search for the band edges over many further k-points): 9 s on 16 vCPUs (AMD EPYC)."]}}